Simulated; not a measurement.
{"formula": "La2Zn2Sn3", "space_group": "Cmcm", "property": "Mössbauer parameters", "of": {"nucleus": "119Sn"}, "method": {"name": "r²SCAN", "program": "dft", "known_error": "In our tests its isomer shifts missed 27 measured ones by 0.12 mm/s on average, and its splittings were typically a quarter off, and too large for tin(II)."}, "notes": ["The parameters are for atoms at rest. Velocities are for the γ ray of 23.87 keV. The splitting has the sign of eQVzz, for the excited level's tabulated quadrupole moment Q of −132 mb (Stone, IAEA, INDC(NDS)-0833, 2021). A site's number counts its element's sites in the structure's order.", "The isomer shift is against CaSnO₃ or SnO₂, from the density at the nucleus by a straight line that is fitted to the measured shifts of 27 sites. How well it ranks similar crystals hasn't been tested.", "Spin–orbit coupling is left out, which can move the gradients at and beside Sn. In our tests it moved some heavy elements' by next to nothing, and Bi's in Bi₂Se₃ by over half."], "values": {"sites": {"Sn1": {"isomer_shift_mm_per_s": 1.84, "quadrupole_splitting_mm_per_s": 0.17, "Vzz_1e21_V_per_m2": -2.01, "asymmetry": 0.4, "Vzz_axis": "along b"}, "Sn2": {"isomer_shift_mm_per_s": 2.03, "quadrupole_splitting_mm_per_s": 1.36, "Vzz_1e21_V_per_m2": -15.2, "asymmetry": 0.71, "Vzz_axis": "along a"}}, "mean_isomer_shift_mm_per_s": 1.97}, "structure": {"cell": {"a": 4.702, "b": 21.54, "c": 7.18}, "sites": [["La", "4c", 0, 0.0348, 0.25], ["La", "4c", 0, 0.836, 0.25], ["Zn", "8f", 0, 0.3061, 0.5484], ["Sn", "4c", 0, 0.2119, 0.25], ["Sn", "8f", 0, 0.4277, 0.049]], "relaxed_in": "r²SCAN", "starting_structure": "a calculated one from the Alexandria database"}, "ground_state": {"method": "r²SCAN", "program": "dft", "energy_above_hull_meV_per_atom": 66, "magnetic_order": "none"}, "notes_on_the_results": {"notes": ["At Sn1, a coarser mesh of k-points changes the quadrupole splitting by 0.03 mm/s.", "By Löwdin's projections, Sn1's valence shell holds 1.59 s and 3.60 p electrons, of which the p orbital along the axis of Vzz holds 1.16 electrons, and the two across it 1.22 each on average; Sn2's valence shell holds 1.43 s and 3.00 p electrons, of which the p orbital along the axis of Vzz holds 1.11 electrons, and the two across it 0.94 each on average. These counts move charge from anions to cations, so they compare only between sites with like neighbours, and to about 0.03 electron. In our tests an imbalance of under 0.2 electron followed the gradient poorly. In a few test crystals an s electron was worth about +3.6 mm/s of shift, and a p electron −0.4."]}, "run_times": {"this_property": ["r²SCAN single point with electric field gradients, 2 runs (14 atoms): 22 s (288 k-points) and 37 s (560 k-points) on 16 vCPUs (Intel Xeon).", "r²SCAN single point (14 atoms, 288 k-points): 39 s on 16 vCPUs (Intel Xeon).", "Together these used 26 vCPU-minutes."]}}